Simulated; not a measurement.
{"formula": "Pb2Pa2O7", "space_group": "Cmmm", "property": "effective masses", "method": {"name": "r²SCAN without spin–orbit coupling or phonons, as the bare bands' conductivity masses, averaged over each edge's carriers at 300 K", "program": "The DFT code and BoltzTraP2 26.3.1", "known_error": "We have no test on f bands, whose masses depend strongly on the functional."}, "notes": ["A carrier's mass is the harmonic mean over directions.", "The distance to the next band is the least at one k-point, among the states within 0.1 eV of the edge.", "In reality an actinide's 5f bands are much changed by spin–orbit coupling and by correlation, which are left out, so the figures for any edge that is made of them are only a rough guide.", "Coordinates of k are in the reciprocal axes of the conventional cell.", "The remaining notes are on the crystal's structure and ground state.", "Few compounds of Pa have been made, so a missing competing phase is likelier than usual.", "Where empty 5f levels set the gap, that in r²SCAN can be far narrower than a hybrid functional's, and we haven't tested it against measurement."], "values": {"electron_mass_mₑ": 1.6, "electron_masses_by_direction_mₑ": {"along a": 1.2, "along c": 1.3, "along b": 3.9}, "electron_density_of_states_mass_mₑ": 1.7, "effective_density_of_conduction_states_at_300_K_per_cm3": 5.5e+19, "conduction_bottom_at": "zone-boundary point k = (0, 1, 0)", "distance_to_the_next_conduction_band_eV": 0.45, "hole_mass_mₑ": 0.95, "hole_masses_by_direction_mₑ": {"along c": 0.82, "along a": 0.93, "along b": 1.2}, "hole_density_of_states_mass_mₑ": 1.5, "effective_density_of_valence_states_at_300_K_per_cm3": 4.5e+19, "valence_top_at": "near k = (0.67, 0, 0.5)", "distance_to_the_next_valence_band_eV": 0.58}, "structure": {"cell": {"a": 7.245, "b": 8.267, "c": 5.686}, "sites": [["Pb", "4g", 0.2512, 0, 0], ["Pa", "4j", 0, 0.232, 0.5], ["O", "2c", 0.5, 0, 0.5], ["O", "4k", 0, 0, 0.2648], ["O", "8m", 0.25, 0.25, 0.2734]], "relaxed_in": "r²SCAN", "starting_structure": "a calculated one from the Alexandria database"}, "ground_state": {"method": "r²SCAN", "program": "dft", "energy_above_hull_meV_per_atom": 25, "magnetic_order": "none"}, "run_times": {"this_property": ["r²SCAN single point with band energies, 2 runs (11 atoms, 60 k-points): 10 s (bands at 1 k-point) and 14 s (bands at 63 k-points) on 4 vCPUs.", "r²SCAN single point with band energies, 4 runs (11 atoms, 60 k-points): from 10 s (bands at 217 k-points) to 13 s (bands at 237 k-points) on 16 vCPUs (AMD EPYC), summing to 44 s.", "BoltzTraP2, band interpolation and Boltzmann transport (11 atoms, 4 bands, 477 irreducible k-points): 5 s on 4 vCPUs (Intel Xeon).", "Together these used 14 vCPU-minutes."]}}